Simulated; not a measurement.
{"formula": "LiAc2MoO6", "space_group": "P2_1/c", "property": "a calculation that gave no result", "of": {"calculation": "magnetocrystalline anisotropy", "settings": {"functional": "r2SCAN", "self-consistent": false}}, "method": {"name": "magnetocrystalline anisotropy, for the crystal as relaxed in r²SCAN+U (U = 2.7 eV on Mo)", "program": "dft"}, "notes": ["The remaining notes are on the crystal's structure and ground state.", "The gap in r²SCAN+U may be too narrow, but a U on Mo or W can also open a gap in a crystal that is really a metal.", "r²SCAN+U can choose the wrong magnetic order, or give one to a crystal that really has none.", "A U can give moments to a compound with one d electron that really has none, as it does the metal SrVO₃, and VO₂, whose ions really pair."], "structure": {"cell": {"a": 5.724, "b": 5.634, "c": 9.977, "beta": 125.5}, "sites": [["Li", "2a", 0, 0, 0], ["Ac", "4e", 0.2504, 0.0293, 0.7466], ["Mo", "2d", 0.5, 0, 0.5], ["O", "4e", 0.1918, 0.0056, 0.2585], ["O", "4e", 0.2598, 0.71, 0.0348], ["O", "4e", 0.3303, 0.2329, 0.0351]], "relaxed_in": "r²SCAN+U (U = 2.7 eV on Mo)", "starting_structure": "a guess, made by putting other elements into another crystal's structure, and relaxing or resizing it with learned potentials"}, "ground_state": {"method": "r²SCAN+U", "program": "dft", "energy_above_hull_meV_per_atom": 0, "magnetic_order": "ferromagnetic"}, "notes_on_the_results": {"notes": ["The anisotropy is not settled, since second variation couldn't be solved, and self-consistent runs alone aren't made for an order of so low a symmetry. The finest k-mesh has 75 points, with a smearing of 0.05 eV."]}, "run_times": {"this_calculation": ["r²SCAN single point with force-theorem magnetic anisotropy, stopped by an error (20 atoms, 32 k-points, spin-polarised): 52 s on 16 vCPUs (Intel Xeon).", "r²SCAN single point (20 atoms, 32 k-points, spin-polarised): 70 s on 4 vCPUs (Intel Xeon).", "r²SCAN single point (20 atoms, 75 k-points, spin-polarised): 39 s on 16 vCPUs (Intel Xeon).", "pymatgen, Ewald sums of magnetic dipoles: 1 s on 4 vCPUs (Intel Xeon).", "Together these used 29 vCPU-minutes."]}}